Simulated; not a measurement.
{"formula": "NiV2S4", "space_group": "C2/m", "property": "orbital make-up of the electronic states", "method": {"name": "r²SCAN, with Löwdin's projections of the states", "program": "our DFT code", "known_error": "In our tests on 61 crystals, our DFT code and VASP agreed within 0.05 eV on a centre and 1 point on a share nine times in ten, but another choice of orbitals often changes a share by 10 to 60% of itself, and typically moves a centre by 0.1 eV, or by 0.3 for an early metal's d and 0.7 for a metal's p."}, "notes": ["Our DFT code projects the states on free atoms' orbitals, made orthogonal by Löwdin's method, and our own script averages over energy, so counts and shares are approximate.", "A shell's centre is the mean energy of the middle 80% of its filled states, over all its element's atoms, and its marks are the means around their 10% and 90% points. Its count includes its share of the bonds, so a formally empty shell has one too.", "Energies are from the Fermi level, and states are counted down to −12 eV, or −17 for V 3d and S 3p. A shell may have gaps between its marks, so its centre is a mean and needn't be a level. Weight in a distant band can pull a mark far out, and the centre too.", "Densities of states are of both spins, and are converged to about 5%, except beside narrow peaks and in dips. Those at the Fermi level are averaged over about 0.1 eV, so beside a steep edge they take in its tail.", "The rest of the states lies in shells that aren't named, such as most elements' outer s, or in no orbital, as between the atoms. Most metals' empty p shells aren't projected on, so their neighbours' counts and shares take in part of that weight.", "The remaining notes are on the crystal's structure and ground state.", "Without a U, r²SCAN can turn an insulating sulfide or selenide with moments into a metal, as r²SCAN did GaV₄S₈ in our tests, though most such metals had no gap in HSE06 either.", "r²SCAN can give a metal moments that are too large, or that the real one lacks, and can choose the wrong order."], "structure": {"cell": {"a": 12.391, "b": 3.44, "c": 5.863, "beta": 115.77}, "sites": [["Ni", "2a", 0, 0, 0], ["V", "4i", 0.2623, 0, 0.2965], ["S", "4i", 0.1158, 0, 0.4475], ["S", "4i", 0.3655, 0, 0.0216]], "relaxed_in": "r²SCAN", "starting_structure": "a calculated one from the Materials Project"}, "values": {"filled_shells": {"Ni 3d": {"electrons_per_atom": 8.5, "centre_eV": -2.67, "lower_mark_eV": -4.9, "upper_mark_eV": -1.3}, "V 3d": {"electrons_per_atom": 3.7, "centre_eV": -2.3, "lower_mark_eV": -6.2, "upper_mark_eV": -0.3}, "S 3p": {"electrons_per_atom": 4.7, "centre_eV": -3.88, "lower_mark_eV": -6.0, "upper_mark_eV": -1.5}}, "states_at_the_fermi_level_per_eV_per_atom": 0.22, "mean_states_per_eV_per_atom_in_ranges_from_the_fermi_level": {"−1.5 to 0 eV": 0.58, "−0.3 to 0 eV": 0.4, "0 to 0.3 eV": 0.17, "0 to 1.5 eV": 0.51}, "shares_at_the_fermi_level_percent": {"V 3d": 65, "Ni 3d": 16, "S 3p": 15, "the rest": 3}, "states_at_the_fermi_level_per_eV_per_atom_of_its_element": {"Ni 3d": 0.24, "V 3d": 0.49, "S 3p": 0.057}}, "ground_state": {"method": "r²SCAN", "program": "our DFT code", "energy_above_hull_meV_per_atom": 10, "magnetic_order": "ferrimagnetic"}, "notes_on_the_results": {"notes": ["Within 1.5 eV of the Fermi level the density of states, per eV and atom and averaged over about 0.1 eV, is highest (1.00) at −0.85 eV. It stays above half of that from −1.13 to −0.23 eV. Within 1.5 eV of the Fermi level it is lowest (0.16) at +0.15 eV."]}, "run_times": {"this_property": ["Our DFT code, r²SCAN single point with density of states (7 atoms, 847 k-points, 5,200-point k-mesh for the density of states, spin-polarised): 3.1 min on 16 vCPUs (AMD EPYC)."]}}